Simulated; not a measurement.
{"formula": "Ba5Pu2O12", "space_group": "P-1", "property": "orbital make-up of the electronic states", "method": {"name": "r²SCAN+U (U = 1 eV on Pu), with Löwdin's projections of the states", "program": "dft", "known_error": "We haven't tested it with a U on an f shell, and without a U another choice of orbitals often changes a share by 10 to 60% of itself, and typically moves a centre by 0.1 eV, or by 0.3 for an early metal's d and 0.7 for a metal's p."}, "notes": ["The DFT code projects the states on free atoms' orbitals, made orthogonal by Löwdin's method, and our own script averages over energy, so counts and shares are approximate.", "A shell's centre is the mean energy of the middle 80% of its filled states, over all its element's atoms, and its marks are the means around their 10% and 90% points. Its count includes its share of the bonds, so a formally empty shell has one too.", "What a shell has below the lowest energy that is counted, as in the 2s bands of N, O and F, is left out, so its count can be short.", "Energies are from the valence-band top, and states are counted down to −12 eV, or −17 for Ba 5p. A shell may have gaps between its marks, so its centre is a mean and needn't be a level. Weight in a distant band can pull a mark far out, and the centre too.", "The U lowers the filled states of the shell that it acts on and raises the empty ones, so these figures depend on its size.", "In reality the 5f states of Pu are much changed by spin–orbit coupling and by correlation, which are left out, so their figures are only a rough guide.", "The shares of the highest filled and the lowest empty state are means over any states that are degenerate with them. Those within 0.3 eV can differ, since a flatter band nearby can outweigh that state.", "The rest of the states lies in shells that aren't named, such as most elements' outer s, or in no orbital, as between the atoms. Most metals' empty p shells aren't projected on, so their neighbours' counts and shares take in part of that weight.", "The empty d shell of Ba is projected on for the shares, and not for the counts.", "The d shells of Ba and Pu are wide enough to take in part of the neighbours' states, so their weight in the filled states can be too high.", "These states are calculated without spin–orbit coupling, which would split Ba 5p.", "The remaining notes are on the crystal's structure and ground state.", "With spin–orbit coupling a gap in r²SCAN+U is usually too narrow, so it needn't be nearer the real one than the gap without.", "r²SCAN+U can choose the wrong magnetic order, or give one to a crystal that really has none."], "caution": "The crystal's structure or ground state is in some doubt; see the notes after the results.", "values": {"filled_shells": {"Ba 5p": {"electrons_per_atom": 5.9, "centre_eV": -10.61, "lower_mark_eV": -11.2, "upper_mark_eV": -9.5}, "Pu 6d": {"electrons_per_atom": 1.7, "centre_eV": -2.81, "lower_mark_eV": -5.0, "upper_mark_eV": -2.3}, "Pu 5f": {"electrons_per_atom": 4.7, "centre_eV": -1.62, "lower_mark_eV": -2.5, "upper_mark_eV": -0.5}, "O 2p": {"electrons_per_atom": 4.8, "centre_eV": -1.62, "lower_mark_eV": -3.0, "upper_mark_eV": -0.3}}, "shares_within_0.3_eV_of_the_valence_band_top_percent": {"O 2p": 83, "Pu 5f": 7, "Ba 5d": 3, "the rest": 7}, "shares_within_0.3_eV_of_the_conduction_band_bottom_percent": {"Pu 5f": 77, "O 2p": 17, "Ba 5d": 3, "the rest": 2}, "shares_of_the_highest_filled_state_percent": {"O 2p": 81, "Pu 5f": 8, "Ba 5d": 2, "the rest": 9}, "shares_of_the_lowest_empty_state_percent": {"Pu 5f": 79, "O 2p": 14, "Ba 5d": 5, "the rest": 2}}, "structure": {"cell": {"a": 6.018, "b": 6.839, "c": 9.144, "alpha": 95.5, "beta": 91.75, "gamma": 103.33}, "sites": [["Ba", "1a", 0, 0, 0], ["Ba", "2i", 0.2201, 0.2289, 0.4937], ["Ba", "2i", 0.3237, 0.6802, 0.2136], ["Pu", "2i", 0.3134, 0.7797, 0.7282], ["O", "2i", 0.0076, 0.3768, 0.295], ["O", "2i", 0.2216, 0.053, 0.7602], ["O", "2i", 0.2924, 0.7501, 0.9409], ["O", "2i", 0.2997, 0.8135, 0.5145], ["O", "2i", 0.3591, 0.0692, 0.2429], ["O", "2i", 0.4334, 0.5282, 0.6754]], "relaxed_in": "r²SCAN+U (U = 1 eV on Pu)", "starting_structure": "a calculated one from the Alexandria database"}, "ground_state": {"method": "r²SCAN+U", "program": "dft", "energy_above_hull_meV_per_atom": 87, "magnetic_order": "antiferromagnetic", "kind_of_order_is_decided_in_this_method": false}, "notes_on_the_results": {"notes": ["The highest energy at which Ba 5p holds most of the states is −10.02 eV, and the next band begins 6.65 eV above that.", "The remaining notes are on the crystal's structure and ground state.", "The ground state's moments on plutonium are the spins alone, without the orbital moments that spin–orbit coupling brings. The real moments on plutonium, and their order, may be quite different, or they may vanish.", "The magnetic order is undecided, since the lowest states are too close to rank with confidence.", "The gap depends on the order: in r²SCAN+U and on the same k-points, another state, with a net moment of 2.0 μB per formula unit, has a gap that is 0.06 eV narrower.", "The electrons with a U may settle in several states, and this is the lowest that a search found in this cell.", "The ground state's band edges weren't searched for again with spin–orbit coupling, so its gap with that may be too wide."]}, "run_times": {"this_property": ["r²SCAN+U single point with density of states, 2 runs (38 atoms, 60 k-points, 270-point k-mesh for the density of states, spin-polarised): 8.9 to 9.7 min each on 16 vCPUs (Intel Xeon).", "Of these, the runs added for the analysis of the shells (methods run: r²SCAN+U) used 2.4 vCPU-hours.", "Of these, the runs added for the analysis of the band edges (methods run: r²SCAN+U) used 2.6 vCPU-hours.", "A calculation may also rest on runs that weren't added for it."]}}